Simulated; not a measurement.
{"series": "on α-cristobalite SiO₂(101) with 4.9 single silanols per nm²: first GeBr₄ binds at O–H and loses Br as HBr; and in this step HY replaces the grafted group's Br with Y, releasing HBr", "what_changes": "the molecule HY", "about": "These values are gathered from the members' own records, and the series may have further members that aren't given here. A pair of members is compared in the methods that have both. The methods disagree on it if two put it in opposite orders, each by more than any stated margin, and it's otherwise too close to tell if one is within that margin. Signs are counted likewise. A percentage is null where the mean size is within the margin. Agreement between methods doesn't show that they're right.", "quantities": [{"quantity": "the barrier from the lowest earlier minimum on the surface to the saddle, in eV", "methods_and_checks": ["Plane-wave PAW DFT on slabs in VASP 6.6.1, with no zero-point terms. A learned potential proposed the structures, r²SCAN+rVV10 converged them, and any other method is a single point on those. This sort of step missed our check against measurements. Against 4 measured apparent activation energies, of silanes with silica's OH and of water with Al–CH₃, with zero-point terms added, r²SCAN+rVV10 was off by 0.27 eV on average (31% of their mean size), and too low in 2. On the same structures the error was 0.26 eV (30%) in HSE06-D3(BJ), 0.28 eV (33%) in rev-vdW-DF2, 0.48 eV (56%) in RPBE. Of 5 differences over 0.3 eV between those cases, r²SCAN+rVV10 had the right sign in 3, and was off by 0.45 eV (55%) on average. One reference was measured in supercritical CO₂, and one is our slope through two measured rates. No barrier of a metal precursor, or on a nitride, was checked. As a rough test of energies, one molecule's ligand exchanges in r²SCAN+rVV10 released this share of a whole cycle's measured heat, which includes the film's condensation: 72% for Al₂O₃. These checks, and any counts of repeated searches, are from calculations in our DFT code, another code. On our DFT code's structures for 81 cases, VASP's barriers and energies differed from that code's by a mean 0.016 eV in r²SCAN+rVV10 (1.4% of their mean size), by 0.009 eV or less in HSE06-D3(BJ) and RPBE (under 1%), and by 0.031 eV in rev-vdW-DF2 (3%). In the 38 quickest of 64 cases that were repeated whole, r²SCAN+rVV10's values differed by a median 0.013 eV (1%). But three of those searches ended with another path or site, and had values up to fourfold, or 1.5 eV, apart. RPBE has no dispersion term, so can put a state that dispersion binds, as it does a large adsorbed molecule, far too high. The methods' agreement is therefore also counted without it. A value “on a cluster” is a hybrid's on the slab, corrected to the named method on a cluster that is cut from it, and so isn't independent of that hybrid's."], "members": [{"member": "H₂O", "r²SCAN+rVV10": 0.92, "CCSD(T) on a cluster": 1.21, "HSE06-D3(BJ)": 1.05, "rev-vdW-DF2": 0.95, "RPBE": 1.23, "ωB97M-V on a cluster": 1.12}, {"member": "NH₃", "r²SCAN+rVV10": 0.81, "CCSD(T) on a cluster": 0.86, "HSE06-D3(BJ)": 0.78, "rev-vdW-DF2": 0.83, "RPBE": 0.79, "ωB97M-V on a cluster": 0.9}], "agreement": {"margin": 0.03, "all methods but CCSD(T) on a cluster and RPBE and ωB97M-V on a cluster": {"on_each_member's_sign": {"agree": 2, "disagree": 0}, "on_each_pair's_order": {"agree": 1, "disagree": 0}}, "all methods": {"on_each_member's_sign": {"agree": 2, "disagree": 0}, "on_each_pair's_order": {"agree": 1, "disagree": 0}}, "HSE06-D3(BJ) against r²SCAN+rVV10": {"on_each_member's_sign": {"agree": 2, "disagree": 0}, "on_each_pair's_order": {"agree": 1, "disagree": 0}, "mean_difference": 0.05, "mean_absolute_difference_as_percent_of_the_mean_size": 9.2, "mean_absolute_difference_in_changes_between_members_as_percent_of_their_mean_size": 145.5}, "rev-vdW-DF2 against r²SCAN+rVV10": {"on_each_member's_sign": {"agree": 2, "disagree": 0}, "on_each_pair's_order": {"agree": 1, "disagree": 0}, "mean_difference": 0.025, "mean_absolute_difference_as_percent_of_the_mean_size": 2.9, "mean_absolute_difference_in_changes_between_members_as_percent_of_their_mean_size": 9.1}, "CCSD(T) on a cluster against r²SCAN+rVV10": {"on_each_member's_sign": {"agree": 2, "disagree": 0}, "on_each_pair's_order": {"agree": 1, "disagree": 0}, "mean_difference": 0.17, "mean_absolute_difference_as_percent_of_the_mean_size": 19.7, "mean_absolute_difference_in_changes_between_members_as_percent_of_their_mean_size": 218.2}, "RPBE against r²SCAN+rVV10": {"on_each_member's_sign": {"agree": 2, "disagree": 0}, "on_each_pair's_order": {"agree": 1, "disagree": 0}, "mean_difference": 0.145, "mean_absolute_difference_as_percent_of_the_mean_size": 19.1, "mean_absolute_difference_in_changes_between_members_as_percent_of_their_mean_size": 300.0}, "ωB97M-V on a cluster against r²SCAN+rVV10": {"on_each_member's_sign": {"agree": 2, "disagree": 0}, "on_each_pair's_order": {"agree": 1, "disagree": 0}, "mean_difference": 0.145, "mean_absolute_difference_as_percent_of_the_mean_size": 16.8, "mean_absolute_difference_in_changes_between_members_as_percent_of_their_mean_size": 100.0}}}, {"quantity": "the largest rise on the whole way from the reactants to the products, any desorption included, in eV", "methods_and_checks": ["Plane-wave PAW DFT on slabs in VASP 6.6.1, with no zero-point terms. A learned potential proposed the structures, r²SCAN+rVV10 converged them, and any other method is a single point on those. This sort of step missed our check against measurements. Against 4 measured apparent activation energies, of silanes with silica's OH and of water with Al–CH₃, with zero-point terms added, r²SCAN+rVV10 was off by 0.27 eV on average (31% of their mean size), and too low in 2. On the same structures the error was 0.26 eV (30%) in HSE06-D3(BJ), 0.28 eV (33%) in rev-vdW-DF2, 0.48 eV (56%) in RPBE. Of 5 differences over 0.3 eV between those cases, r²SCAN+rVV10 had the right sign in 3, and was off by 0.45 eV (55%) on average. One reference was measured in supercritical CO₂, and one is our slope through two measured rates. No barrier of a metal precursor, or on a nitride, was checked. As a rough test of energies, one molecule's ligand exchanges in r²SCAN+rVV10 released this share of a whole cycle's measured heat, which includes the film's condensation: 72% for Al₂O₃. These checks, and any counts of repeated searches, are from calculations in our DFT code, another code. On our DFT code's structures for 81 cases, VASP's barriers and energies differed from that code's by a mean 0.016 eV in r²SCAN+rVV10 (1.4% of their mean size), by 0.009 eV or less in HSE06-D3(BJ) and RPBE (under 1%), and by 0.031 eV in rev-vdW-DF2 (3%). In the 38 quickest of 64 cases that were repeated whole, r²SCAN+rVV10's values differed by a median 0.013 eV (1%). But three of those searches ended with another path or site, and had values up to fourfold, or 1.5 eV, apart. RPBE has no dispersion term, so can put a state that dispersion binds, as it does a large adsorbed molecule, far too high. The methods' agreement is therefore also counted without it. A value “on a cluster” is a hybrid's on the slab, corrected to the named method on a cluster that is cut from it, and so isn't independent of that hybrid's."], "members": [{"member": "H₂O", "r²SCAN+rVV10": 0.92, "CCSD(T) on a cluster": 1.21, "HSE06-D3(BJ)": 1.05, "rev-vdW-DF2": 0.95, "RPBE": 1.23, "ωB97M-V on a cluster": 1.12}, {"member": "NH₃", "r²SCAN+rVV10": 1.26, "CCSD(T) on a cluster": 1.05, "HSE06-D3(BJ)": 1.21, "rev-vdW-DF2": 1.23, "RPBE": 0.79, "ωB97M-V on a cluster": 1.15}], "agreement": {"margin": 0.03, "all methods but CCSD(T) on a cluster and RPBE and ωB97M-V on a cluster": {"on_each_member's_sign": {"agree": 2, "disagree": 0}, "on_each_pair's_order": {"agree": 1, "disagree": 0}}, "all methods": {"on_each_member's_sign": {"agree": 2, "disagree": 0}, "on_each_pair's_order": {"agree": 0, "disagree": 1}}, "HSE06-D3(BJ) against r²SCAN+rVV10": {"on_each_member's_sign": {"agree": 2, "disagree": 0}, "on_each_pair's_order": {"agree": 1, "disagree": 0}, "mean_difference": 0.04, "mean_absolute_difference_as_percent_of_the_mean_size": 8.3, "mean_absolute_difference_in_changes_between_members_as_percent_of_their_mean_size": 52.9}, "rev-vdW-DF2 against r²SCAN+rVV10": {"on_each_member's_sign": {"agree": 2, "disagree": 0}, "on_each_pair's_order": {"agree": 1, "disagree": 0}, "mean_difference": 0.0, "mean_absolute_difference_as_percent_of_the_mean_size": 2.8, "mean_absolute_difference_in_changes_between_members_as_percent_of_their_mean_size": 17.6}, "CCSD(T) on a cluster against r²SCAN+rVV10": {"on_each_member's_sign": {"agree": 2, "disagree": 0}, "on_each_pair's_order": {"agree": 0, "disagree": 1}, "mean_difference": 0.04, "mean_absolute_difference_as_percent_of_the_mean_size": 22.9, "mean_absolute_difference_in_changes_between_members_as_percent_of_their_mean_size": 147.1}, "RPBE against r²SCAN+rVV10": {"on_each_member's_sign": {"agree": 2, "disagree": 0}, "on_each_pair's_order": {"agree": 0, "disagree": 1}, "mean_difference": -0.08, "mean_absolute_difference_as_percent_of_the_mean_size": 35.8, "mean_absolute_difference_in_changes_between_members_as_percent_of_their_mean_size": 229.4}, "ωB97M-V on a cluster against r²SCAN+rVV10": {"on_each_member's_sign": {"agree": 2, "disagree": 0}, "on_each_pair's_order": {"agree": 0, "disagree": 0, "too_close_to_tell": 1}, "mean_difference": 0.045, "mean_absolute_difference_as_percent_of_the_mean_size": 14.2, "mean_absolute_difference_in_changes_between_members_as_percent_of_their_mean_size": 91.2}}}, {"quantity": "the saddle's energy from the gas, in eV", "methods_and_checks": ["Plane-wave PAW DFT on slabs in VASP 6.6.1, with no zero-point terms. A learned potential proposed the structures, r²SCAN+rVV10 converged them, and any other method is a single point on those. This sort of step missed our check against measurements. Against 4 measured apparent activation energies, of silanes with silica's OH and of water with Al–CH₃, with zero-point terms added, r²SCAN+rVV10 was off by 0.27 eV on average (31% of their mean size), and too low in 2. On the same structures the error was 0.26 eV (30%) in HSE06-D3(BJ), 0.28 eV (33%) in rev-vdW-DF2, 0.48 eV (56%) in RPBE. Of 5 differences over 0.3 eV between those cases, r²SCAN+rVV10 had the right sign in 3, and was off by 0.45 eV (55%) on average. One reference was measured in supercritical CO₂, and one is our slope through two measured rates. No barrier of a metal precursor, or on a nitride, was checked. As a rough test of energies, one molecule's ligand exchanges in r²SCAN+rVV10 released this share of a whole cycle's measured heat, which includes the film's condensation: 72% for Al₂O₃. These checks, and any counts of repeated searches, are from calculations in our DFT code, another code. On our DFT code's structures for 81 cases, VASP's barriers and energies differed from that code's by a mean 0.016 eV in r²SCAN+rVV10 (1.4% of their mean size), by 0.009 eV or less in HSE06-D3(BJ) and RPBE (under 1%), and by 0.031 eV in rev-vdW-DF2 (3%). In the 38 quickest of 64 cases that were repeated whole, r²SCAN+rVV10's values differed by a median 0.013 eV (1%). But three of those searches ended with another path or site, and had values up to fourfold, or 1.5 eV, apart. RPBE has no dispersion term, so can put a state that dispersion binds, as it does a large adsorbed molecule, far too high. The methods' agreement is therefore also counted without it. A value “on a cluster” is a hybrid's on the slab, corrected to the named method on a cluster that is cut from it, and so isn't independent of that hybrid's."], "members": [{"member": "H₂O", "r²SCAN+rVV10": 0.17, "CCSD(T) on a cluster": 0.49, "HSE06-D3(BJ)": 0.32, "rev-vdW-DF2": 0.27, "RPBE": 0.86, "ωB97M-V on a cluster": 0.39}, {"member": "NH₃", "r²SCAN+rVV10": -0.02, "CCSD(T) on a cluster": 0.2, "HSE06-D3(BJ)": 0.0, "rev-vdW-DF2": 0.07, "RPBE": 0.54, "ωB97M-V on a cluster": 0.16}], "agreement": {"margin": 0.03, "all methods but CCSD(T) on a cluster and RPBE and ωB97M-V on a cluster": {"on_each_member's_sign": {"agree": 1, "disagree": 0, "too_close_to_tell": 1}, "on_each_pair's_order": {"agree": 1, "disagree": 0}}, "all methods": {"on_each_member's_sign": {"agree": 1, "disagree": 0, "too_close_to_tell": 1}, "on_each_pair's_order": {"agree": 1, "disagree": 0}}, "HSE06-D3(BJ) against r²SCAN+rVV10": {"on_each_member's_sign": {"agree": 1, "disagree": 0, "too_close_to_tell": 1}, "on_each_pair's_order": {"agree": 1, "disagree": 0}, "mean_difference": 0.085, "mean_absolute_difference_as_percent_of_the_mean_size": 89.5, "mean_absolute_difference_in_changes_between_members_as_percent_of_their_mean_size": 68.4}, "rev-vdW-DF2 against r²SCAN+rVV10": {"on_each_member's_sign": {"agree": 1, "disagree": 0, "too_close_to_tell": 1}, "on_each_pair's_order": {"agree": 1, "disagree": 0}, "mean_difference": 0.095, "mean_absolute_difference_as_percent_of_the_mean_size": 100.0, "mean_absolute_difference_in_changes_between_members_as_percent_of_their_mean_size": 5.3}, "CCSD(T) on a cluster against r²SCAN+rVV10": {"on_each_member's_sign": {"agree": 1, "disagree": 0, "too_close_to_tell": 1}, "on_each_pair's_order": {"agree": 1, "disagree": 0}, "mean_difference": 0.27, "mean_absolute_difference_as_percent_of_the_mean_size": 284.2, "mean_absolute_difference_in_changes_between_members_as_percent_of_their_mean_size": 52.6}, "RPBE against r²SCAN+rVV10": {"on_each_member's_sign": {"agree": 1, "disagree": 0, "too_close_to_tell": 1}, "on_each_pair's_order": {"agree": 1, "disagree": 0}, "mean_difference": 0.625, "mean_absolute_difference_as_percent_of_the_mean_size": 657.9, "mean_absolute_difference_in_changes_between_members_as_percent_of_their_mean_size": 68.4}, "ωB97M-V on a cluster against r²SCAN+rVV10": {"on_each_member's_sign": {"agree": 1, "disagree": 0, "too_close_to_tell": 1}, "on_each_pair's_order": {"agree": 1, "disagree": 0}, "mean_difference": 0.2, "mean_absolute_difference_as_percent_of_the_mean_size": 210.5, "mean_absolute_difference_in_changes_between_members_as_percent_of_their_mean_size": 21.1}}}, {"quantity": "the adsorption energy, in eV", "methods_and_checks": ["Plane-wave PAW DFT on slabs in VASP 6.6.1, with no zero-point terms. A learned potential proposed the structures, r²SCAN+rVV10 converged them, and any other method is a single point on those. This sort of step missed our check against measurements. Against 4 measured apparent activation energies, of silanes with silica's OH and of water with Al–CH₃, with zero-point terms added, r²SCAN+rVV10 was off by 0.27 eV on average (31% of their mean size), and too low in 2. On the same structures the error was 0.26 eV (30%) in HSE06-D3(BJ), 0.28 eV (33%) in rev-vdW-DF2, 0.48 eV (56%) in RPBE. Of 5 differences over 0.3 eV between those cases, r²SCAN+rVV10 had the right sign in 3, and was off by 0.45 eV (55%) on average. One reference was measured in supercritical CO₂, and one is our slope through two measured rates. No barrier of a metal precursor, or on a nitride, was checked. As a rough test of energies, one molecule's ligand exchanges in r²SCAN+rVV10 released this share of a whole cycle's measured heat, which includes the film's condensation: 72% for Al₂O₃. These checks, and any counts of repeated searches, are from calculations in our DFT code, another code. On our DFT code's structures for 81 cases, VASP's barriers and energies differed from that code's by a mean 0.016 eV in r²SCAN+rVV10 (1.4% of their mean size), by 0.009 eV or less in HSE06-D3(BJ) and RPBE (under 1%), and by 0.031 eV in rev-vdW-DF2 (3%). In the 38 quickest of 64 cases that were repeated whole, r²SCAN+rVV10's values differed by a median 0.013 eV (1%). But three of those searches ended with another path or site, and had values up to fourfold, or 1.5 eV, apart. RPBE has no dispersion term, so can put a state that dispersion binds, as it does a large adsorbed molecule, far too high. The methods' agreement is therefore also counted without it. A value “on a cluster” is a hybrid's on the slab, corrected to the named method on a cluster that is cut from it, and so isn't independent of that hybrid's."], "members": [{"member": "H₂O", "r²SCAN+rVV10": -0.74, "CCSD(T) on a cluster": -0.72, "HSE06-D3(BJ)": -0.73, "rev-vdW-DF2": -0.68, "RPBE": -0.37, "ωB97M-V on a cluster": -0.73}, {"member": "NH₃", "r²SCAN+rVV10": -0.83, "CCSD(T) on a cluster": -0.67, "HSE06-D3(BJ)": -0.77, "rev-vdW-DF2": -0.76, "RPBE": -0.25, "ωB97M-V on a cluster": -0.74}], "agreement": {"margin": 0.03, "all methods but CCSD(T) on a cluster and RPBE and ωB97M-V on a cluster": {"on_each_member's_sign": {"agree": 2, "disagree": 0}, "on_each_pair's_order": {"agree": 1, "disagree": 0}}, "all methods": {"on_each_member's_sign": {"agree": 2, "disagree": 0}, "on_each_pair's_order": {"agree": 0, "disagree": 1}}, "HSE06-D3(BJ) against r²SCAN+rVV10": {"on_each_member's_sign": {"agree": 2, "disagree": 0}, "on_each_pair's_order": {"agree": 1, "disagree": 0}, "mean_difference": 0.035, "mean_absolute_difference_as_percent_of_the_mean_size": 4.5, "mean_absolute_difference_in_changes_between_members_as_percent_of_their_mean_size": 55.6}, "rev-vdW-DF2 against r²SCAN+rVV10": {"on_each_member's_sign": {"agree": 2, "disagree": 0}, "on_each_pair's_order": {"agree": 1, "disagree": 0}, "mean_difference": 0.065, "mean_absolute_difference_as_percent_of_the_mean_size": 8.3, "mean_absolute_difference_in_changes_between_members_as_percent_of_their_mean_size": 11.1}, "CCSD(T) on a cluster against r²SCAN+rVV10": {"on_each_member's_sign": {"agree": 2, "disagree": 0}, "on_each_pair's_order": {"agree": 0, "disagree": 1}, "mean_difference": 0.09, "mean_absolute_difference_as_percent_of_the_mean_size": 11.5, "mean_absolute_difference_in_changes_between_members_as_percent_of_their_mean_size": 155.6}, "RPBE against r²SCAN+rVV10": {"on_each_member's_sign": {"agree": 2, "disagree": 0}, "on_each_pair's_order": {"agree": 0, "disagree": 1}, "mean_difference": 0.475, "mean_absolute_difference_as_percent_of_the_mean_size": 60.5, "mean_absolute_difference_in_changes_between_members_as_percent_of_their_mean_size": 233.3}, "ωB97M-V on a cluster against r²SCAN+rVV10": {"on_each_member's_sign": {"agree": 2, "disagree": 0}, "on_each_pair's_order": {"agree": 0, "disagree": 0, "too_close_to_tell": 1}, "mean_difference": 0.05, "mean_absolute_difference_as_percent_of_the_mean_size": 6.4, "mean_absolute_difference_in_changes_between_members_as_percent_of_their_mean_size": 88.9}}}, {"quantity": "the reaction energy, in eV", "methods_and_checks": ["Plane-wave PAW DFT on slabs in VASP 6.6.1, with no zero-point terms. A learned potential proposed the structures, r²SCAN+rVV10 converged them, and any other method is a single point on those. This sort of step missed our check against measurements. Against 4 measured apparent activation energies, of silanes with silica's OH and of water with Al–CH₃, with zero-point terms added, r²SCAN+rVV10 was off by 0.27 eV on average (31% of their mean size), and too low in 2. On the same structures the error was 0.26 eV (30%) in HSE06-D3(BJ), 0.28 eV (33%) in rev-vdW-DF2, 0.48 eV (56%) in RPBE. Of 5 differences over 0.3 eV between those cases, r²SCAN+rVV10 had the right sign in 3, and was off by 0.45 eV (55%) on average. One reference was measured in supercritical CO₂, and one is our slope through two measured rates. No barrier of a metal precursor, or on a nitride, was checked. As a rough test of energies, one molecule's ligand exchanges in r²SCAN+rVV10 released this share of a whole cycle's measured heat, which includes the film's condensation: 72% for Al₂O₃. These checks, and any counts of repeated searches, are from calculations in our DFT code, another code. On our DFT code's structures for 81 cases, VASP's barriers and energies differed from that code's by a mean 0.016 eV in r²SCAN+rVV10 (1.4% of their mean size), by 0.009 eV or less in HSE06-D3(BJ) and RPBE (under 1%), and by 0.031 eV in rev-vdW-DF2 (3%). In the 38 quickest of 64 cases that were repeated whole, r²SCAN+rVV10's values differed by a median 0.013 eV (1%). But three of those searches ended with another path or site, and had values up to fourfold, or 1.5 eV, apart. RPBE has no dispersion term, so can put a state that dispersion binds, as it does a large adsorbed molecule, far too high. The methods' agreement is therefore also counted without it. A value “on a cluster” is a hybrid's on the slab, corrected to the named method on a cluster that is cut from it, and so isn't independent of that hybrid's."], "members": [{"member": "H₂O", "r²SCAN+rVV10": 0.18, "CCSD(T) on a cluster": 0.18, "HSE06-D3(BJ)": 0.29, "rev-vdW-DF2": 0.24, "RPBE": 0.22, "ωB97M-V on a cluster": 0.21}, {"member": "NH₃", "r²SCAN+rVV10": 0.29, "HSE06-D3(BJ)": 0.34, "rev-vdW-DF2": 0.31, "RPBE": 0.34}], "agreement": {"margin": 0.03, "all methods but CCSD(T) on a cluster and RPBE and ωB97M-V on a cluster": {"on_each_member's_sign": {"agree": 2, "disagree": 0}, "on_each_pair's_order": {"agree": 1, "disagree": 0}}, "all methods": {"on_each_member's_sign": {"agree": 2, "disagree": 0}, "on_each_pair's_order": {"agree": 1, "disagree": 0}}, "HSE06-D3(BJ) against r²SCAN+rVV10": {"on_each_member's_sign": {"agree": 2, "disagree": 0}, "on_each_pair's_order": {"agree": 1, "disagree": 0}, "mean_difference": 0.08, "mean_absolute_difference_as_percent_of_the_mean_size": 34.0, "mean_absolute_difference_in_changes_between_members_as_percent_of_their_mean_size": 54.5}, "rev-vdW-DF2 against r²SCAN+rVV10": {"on_each_member's_sign": {"agree": 2, "disagree": 0}, "on_each_pair's_order": {"agree": 1, "disagree": 0}, "mean_difference": 0.04, "mean_absolute_difference_as_percent_of_the_mean_size": 17.0, "mean_absolute_difference_in_changes_between_members_as_percent_of_their_mean_size": 36.4}, "RPBE against r²SCAN+rVV10": {"on_each_member's_sign": {"agree": 2, "disagree": 0}, "on_each_pair's_order": {"agree": 1, "disagree": 0}, "mean_difference": 0.045, "mean_absolute_difference_as_percent_of_the_mean_size": 19.1, "mean_absolute_difference_in_changes_between_members_as_percent_of_their_mean_size": 9.1}}}]}